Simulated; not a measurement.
{"title": "On amorphous Al₂O₃ with 7.2 F per nm², one Al atom takes 2 CH₃ in exchange for the surface's halide", "sort": "ligand exchange", "process": "A model of a step in thermal atomic layer etching. Materials and reagents are varied systematically, so this pair needn't be a known or workable etch.", "surface": "amorphous Al₂O₃ with 7.2 F per nm². The reacting atom is one of the top Al atoms, chosen for its bonds to F. It starts with 2 O and 2 F as neighbours, of which 1 F is terminal.", "notation": "Each energy is that of its equation's right side less the left, so it's negative where energy is released. What isn't in square brackets is a gas.", "series": [{"series": "On fluorides and fluorinated surfaces, a metal atom takes 2 CH₃ in exchange for the surface's halide", "what_changes": "the surface", "here": "amorphous Al₂O₃ with 7.2 F per nm²"}, {"series": "On surfaces of Al₂O₃ that end in a halide, a metal atom takes 2 CH₃ in exchange for the surface's halide", "what_changes": "the face or the site", "here": "amorphous Al₂O₃ with 7.2 F per nm²"}, {"series": "On amorphous Al₂O₃ with 7.2 F per nm², one Al atom takes 2 of an anionic ligand in exchange for the surface's halide", "what_changes": "the ligand", "here": "CH₃"}, {"series": "On amorphous Al₂O₃ with 7.2 F per nm², one Al atom takes one CH₃ after another", "what_changes": "their number", "here": 2}], "method": {"slab": "The slab was cut from a glass that the learned potential PET-MAD-S 1.6 quenched from the melt, and that r²SCAN+rVV10 relaxed to zero stress. Its lower part is held, and carries three split water molecules. That potential placed the water, and annealed the slab, and r²SCAN+rVV10 then chose among several forms. The top's F atoms took the places of the hydroxyls from four split water molecules. A search with that potential then led to a lower form of its top, which DFT confirmed and relaxed. For this record DFT relaxed all but the 52 held atoms of the slab's 103 (Al₃₆H₆O₅₃F₈), in a periodic cell of 10.36 by 10.70 Å at 90° (1.11 nm²) that is 30 Å high.", "dft": "Plane-wave PAW DFT in our DFT code, with a cutoff of 570 eV (around which the plane waves fade out), the Γ point alone, Gaussian smearing of 0.02 eV and a dipole correction. Each gas is one molecule in a box, at the same cutoff. Structures were converged on r²SCAN+rVV10's own forces, to 0.03 eV/Å unless a doubt says otherwise, by our optimiser, in which a learned potential only chooses the next point. Each energy is then a single point with a search for lower electronic states, magnetic ones included. The values in HSE06-D3(BJ), rev-vdW-DF2, RPBE and ωB97M-V are such single points on r²SCAN+rVV10's structures, and not those methods' own minima or saddles. RPBE has no dispersion term, so can put a state that dispersion binds, as it does a large adsorbed molecule, far too high.", "search": "Each changed surface was searched with the potential PET-MAD-S 1.6, learned from r²SCAN without spin, with D3(BJ) added, in 144 to 576 relaxations from random starts, short hot dynamics, ligands placed anew and hops of anions. Only forms in which every ligand is whole and bonded to the reacting atom, and no other metal atom has moved by over 1.6 Å, were counted. Those counts include a deeper search, from new starts and with more moves of anions, for the surface with 2 CH₃ on its Al atom and 2 F fewer and the surface without its Al atom and 3 F. More starts were then made from these states' forms and their relatives' (with other ligands, or more or fewer, on this slab or a like one), and most were first relaxed and ranked with a second learned potential. Such a start led DFT to the given form of [the surface with 1 CH₃ on its Al atom and 1 F fewer] and [the surface with 2 CH₃ on its Al atom and 2 F fewer]. This record's counts and times leave out that ranking, and the starts that weren't kept. Molecules' shapes and spins were searched with the learned potential OrbMol-v2. DFT relaxed the lowest one or few of each, and its own lowest is given. A lower form may exist."}, "known_errors": ["This sort missed our check against the temperatures at which chlorosilanes and TiCl₄ begin to etch fluoride powders, which tests only an order. Over 17 cases, the energy of an atom's whole removal from one flat face in r²SCAN+rVV10 put 28 of 38 like pairs (74%) in the measured order, where the mark was 75% and chance gives 50%. Those cases rest on seven slabs, and no other ligand or sort of surface was tested.", "A search with twice the effort and another seed led DFT to a form of one of the changed surfaces over 0.1 eV lower in 11 of 46 repeated cases (by up to 1.33 eV). Those repeats were made without any deeper search. On halides, slabs with 1.5 to 2.1 times the atoms changed 12 cases' energies by 0.076 eV on average (2.1% of their mean size), and by at most 0.22. VASP, on the same structures and where it found the same total moments, changed 26 cases' energies by 0.035 eV on average (1.3% of their mean size), and by at most 0.18. A finer k-mesh changed 24 cases' energies by 0.007 eV on average (0.2% of their mean size), and by at most 0.08.", "With two or more ligands on the atom, one search alone can miss a far lower form. ", "Molecules and crystals passed our check of the changes between like cases, against measured or tabulated enthalpies, which include the vibrations that these energies lack. r²SCAN+rVV10's mean errors, with their shares of the enthalpies' mean size, were 0.17 eV (5%) for 19 sublimations of halides, 0.10 eV (9%) for 13 gaseous dimers and adducts, 0.31 eV (33%) for 9 gas reactions that each exchange two to four F for Cl (half of it from InF₃ alone) and 0.33 eV (35%) for 4 reactions that form gaseous acetylacetonates. In the first two groups its values mostly lie above the enthalpies. On r²SCAN+rVV10's structures the four shares were 4, 8, 50 and 52% in HSE06-D3(BJ); 11, 10, 39 and 46% in rev-vdW-DF2; 43, 42, 41 and 53% in RPBE; 4, 5, 35 and 24% in ωB97M-V.", "Energies are electronic ones, extrapolated to no smearing, with no zero-point, thermal or entropy terms and no spin–orbit coupling. They hold for this slab and coverage, and the slab's size wasn't varied for this case.", "These are differences between minima. No barrier was calculated, nor any decomposition of the ligands, and each gas is the one written molecule, though some would condense or form larger ones."], "doubts": ["This is one patch of 1.1 nm² of one glass, whose sites differ from each other and from other patches'."], "values": [{"quantity": "energy to take up the last ligand from its acid", "definition": "[the surface with 1 CH₃ on its Al atom and 1 F fewer] + CH₄ → [the surface with 2 CH₃ on its Al atom and 2 F fewer] + HF", "eV": {"r²SCAN+rVV10": 2.42, "HSE06-D3(BJ)": 2.22, "rev-vdW-DF2": 2.39, "RPBE": 2.61, "ωB97M-V": 2.35}, "agreement": "The 4 methods with dispersion agree on the sign, and span 0.20 eV, or 8% of r²SCAN+rVV10's value. RPBE, without dispersion, has the same sign as r²SCAN+rVV10."}, {"quantity": "energy for the atom to leave with its ligands", "definition": "[the surface with 2 CH₃ on its Al atom and 2 F fewer] → [the surface without its Al atom and 3 F] + AlF(CH₃)₂", "eV": {"r²SCAN+rVV10": 2.88, "HSE06-D3(BJ)": 2.82, "rev-vdW-DF2": 2.44, "RPBE": 1.32, "ωB97M-V": 2.85}, "agreement": "The 4 methods with dispersion agree on the sign, and span 0.44 eV, or 15% of r²SCAN+rVV10's value. RPBE, without dispersion, has the same sign as r²SCAN+rVV10."}, {"quantity": "energy for the atom to leave as its plain halide", "definition": "[the starting surface] → [the surface without its Al atom and 3 F] + AlF₃", "eV": {"r²SCAN+rVV10": 3.32, "HSE06-D3(BJ)": 3.21, "rev-vdW-DF2": 2.76, "RPBE": 1.75, "ωB97M-V": 3.16}, "agreement": "The 4 methods with dispersion agree on the sign, and span 0.56 eV, or 17% of r²SCAN+rVV10's value. RPBE, without dispersion, has the same sign as r²SCAN+rVV10."}, {"quantity": "energy of the whole removal from this site", "definition": "[the starting surface] + 2 CH₄ → [the surface without its Al atom and 3 F] + AlF(CH₃)₂ + 2 HF", "eV": {"r²SCAN+rVV10": 7.12, "HSE06-D3(BJ)": 6.75, "rev-vdW-DF2": 6.39, "RPBE": 5.3, "ωB97M-V": 6.83}, "agreement": "The 4 methods with dispersion agree on the sign, and span 0.73 eV, or 10% of r²SCAN+rVV10's value. RPBE, without dispersion, has the same sign as r²SCAN+rVV10."}, {"quantity": "dimerisation energy of the product", "definition": "2 AlF(CH₃)₂ → (AlF(CH₃)₂)₂", "eV": {"r²SCAN+rVV10": -2.06, "HSE06-D3(BJ)": -1.92, "rev-vdW-DF2": -1.77, "RPBE": -1.4, "ωB97M-V": -1.95}, "agreement": "The 4 methods with dispersion agree on the sign, and span 0.29 eV, or 14% of r²SCAN+rVV10's value. RPBE, without dispersion, has the same sign as r²SCAN+rVV10."}, {"quantity": "energy to take up the last ligand from another reagent", "definition": "[the surface with 1 CH₃ on its Al atom and 1 F fewer] + Al(CH₃)₃ → [the surface with 2 CH₃ on its Al atom and 2 F fewer] + AlF(CH₃)₂", "eV": {"r²SCAN+rVV10": 0.25, "HSE06-D3(BJ)": 0.18, "rev-vdW-DF2": 0.29, "RPBE": 0.55, "ωB97M-V": 0.24}, "agreement": "The 4 methods with dispersion agree on the sign, and span 0.11 eV, or 44% of r²SCAN+rVV10's value. RPBE, without dispersion, has the same sign as r²SCAN+rVV10."}, {"quantity": "energy of the whole removal from this site by that reagent", "definition": "[the starting surface] + 2 Al(CH₃)₃ → [the surface without its Al atom and 3 F] + 3 AlF(CH₃)₂", "eV": {"r²SCAN+rVV10": 2.78, "HSE06-D3(BJ)": 2.67, "rev-vdW-DF2": 2.18, "RPBE": 1.18, "ωB97M-V": 2.6}, "agreement": "The 4 methods with dispersion agree on the sign, and span 0.60 eV, or 22% of r²SCAN+rVV10's value. RPBE, without dispersion, has the same sign as r²SCAN+rVV10."}], "notes": ["With 1 CH₃, the Al atom has moved 2.9 Å from its site.", "In the search for the surface with 2 CH₃ on its Al atom and 2 F fewer, the learned potential met a form 0.23 eV below the given one, in which a ligand was no longer bonded to the reacting atom, and which DFT didn't calculate. That form was passed over, so the state may be metastable.", "With 2 CH₃, the Al atom has moved 2.7 Å from its site."], "states": {"about": "All of these are r²SCAN+rVV10's, unless a key names another method. An atom's number is its place in the cell, and a bonded neighbour is any atom within about 1.3 times the sum of the covalent radii. A slab's gap and edges are those of the whole thin slab at its k-points, surface states and underside included, so they aren't the material's own. Where a molecule has no bound empty level, its LUMO is a state of its box. The dipole is the whole cell's, and is positive where its positive end is on top. Numbers differ from state to state. Positions are those of the reacting atom, its ligands and their bonded neighbours, or of the atoms around a vacancy, with the vacuum along +z.", "each": [{"state": "the starting surface", "formula": "Al₃₆H₆O₅₃F₈", "bonded_neighbours_Å": {"Al84": "F101 1.64, F100 1.75, O86 1.78, O87 1.80"}, "bonds_that_tie_it_to_the_surface_Å": {"Al84": [1.75, 1.78, 1.8]}, "bader_charges_e": {"Al84": 2.6}, "gap_eV": {"r²SCAN+rVV10": 4.63, "HSE06-D3(BJ)": 5.66}, "band_edges_from_the_vacuum_eV": {"r²SCAN+rVV10": {"highest_filled": -8.27, "lowest_empty": -3.63}, "HSE06-D3(BJ)": {"highest_filled": -9.13, "lowest_empty": -3.47}}, "dipole_e_Å": -1.2, "positions_Å": "Al84 7.92 0.13 15.73; O86 7.71 1.89 15.75; O87 6.61 -0.63 14.77; F100 9.49 0.29 14.96; F101 8.12 -0.68 17.14"}, {"state": "the surface with 1 CH₃ on its Al atom and 1 F fewer", "formula": "Al₃₆CH₉O₅₃F₇", "other_starts_relaxed_by_dft_lie_higher_by_eV": [0.09, 0.2, 0.25, 0.38], "bonded_neighbours_Å": {"Al84": "F102 1.77, O87 1.80, O78 1.85, C103 1.91"}, "bonds_that_tie_it_to_the_surface_Å": {"Al84": [1.77, 1.8, 1.85]}, "ligands'_bonds_to_metal_atoms_Å": ["CH₃: C103–Al84 1.91"], "rise_from_its_starting_place_Å": 0.42, "bader_charges_e": {"Al84": 2.51, "C103": -0.8, "sum over the ligands": -0.72}, "gap_eV": {"r²SCAN+rVV10": 4.56, "HSE06-D3(BJ)": 5.6}, "dipole_e_Å": -1.15}, {"state": "the surface with 2 CH₃ on its Al atom and 2 F fewer", "formula": "Al₃₆C₂H₁₂O₅₃F₆", "other_starts_relaxed_by_dft_lie_higher_by_eV": [0.16, 0.2], "bonded_neighbours_Å": {"Al84": "F101 1.84, O87 1.86, C106 1.95, C102 1.95"}, "bonds_that_tie_it_to_the_surface_Å": {"Al84": [1.84, 1.86]}, "ligands'_bonds_to_metal_atoms_Å": ["CH₃: C102–Al84 1.95", "CH₃: C106–Al84 1.95"], "rise_from_its_starting_place_Å": 0.83, "bader_charges_e": {"Al84": 2.47, "C102": -0.73, "C106": -0.76, "sum over the ligands": -1.54}, "gap_eV": {"r²SCAN+rVV10": 3.39, "HSE06-D3(BJ)": 4.2}, "band_edges_from_the_vacuum_eV": {"r²SCAN+rVV10": {"highest_filled": -6.95, "lowest_empty": -3.56}, "HSE06-D3(BJ)": {"highest_filled": -7.58, "lowest_empty": -3.38}}, "dipole_e_Å": -1.13, "positions_Å": "Al84 5.64 -1.14 16.56; O87 6.33 -0.90 14.84; F101 4.12 -2.09 16.12; C102 6.68 -2.36 17.67; H103 7.75 -2.34 17.42; H104 6.61 -2.07 18.72; H105 6.35 -3.40 17.61; C106 5.06 0.60 17.21; H107 5.88 1.33 17.28; H108 4.26 1.06 16.64; H109 4.70 0.47 18.24"}, {"state": "CH₄", "formula": "CH₄", "bonded_neighbours_Å": {"H1": "C2 1.09"}, "bader_charges_e": {"H1": -0.01, "C2": 0.02}}, {"state": "HF", "formula": "HF", "bonded_neighbours_Å": {"H1": "F2 0.92"}, "bader_charges_e": {"H1": 0.72, "F2": -0.72}}, {"state": "the surface without its Al atom and 3 F", "formula": "Al₃₅H₆O₅₃F₅", "other_starts_relaxed_by_dft_lie_higher_by_eV": [0.28, 0.71], "bonded_neighbours_Å": {"O84": "Al82 1.69, Al75 1.70", "Al82": "O74 1.68, O84 1.69, O53 1.78, O85 1.92", "Al72": "O74 1.68, O78 1.76, O70 1.80, O59 1.88", "O85": "Al60 1.76, Al51 1.79, Al82 1.92", "Al63": "O77 1.72, O52 1.79, O66 1.80, O48 1.81", "Al60": "O67 1.76, O85 1.76, O47 1.77, O48 1.79", "Al62": "O80 1.75, O67 1.79, O53 1.79, O69 1.83", "Al51": "O85 1.79, O38 1.80, O64 1.82, O59 1.85"}, "gap_eV": {"r²SCAN+rVV10": 4.07, "HSE06-D3(BJ)": 5.1}, "dipole_e_Å": -1.22, "positions_Å": "Al51 5.98 -0.50 11.75; Al60 8.16 1.92 12.06; Al62 6.11 3.45 13.72; Al63 11.06 1.40 13.57; Al72 7.09 -2.19 13.90; Al82 6.81 0.66 14.44; O84 8.17 1.27 15.23; O85 7.17 0.56 12.56"}, {"state": "AlF(CH₃)₂", "formula": "AlC₂H₆F", "bonded_neighbours_Å": {"Al1": "F2 1.66, C3 1.94, C7 1.94"}, "bader_charges_e": {"Al1": 2.41, "F2": -0.89, "C3": -0.77, "C7": -0.77}, "homo_lumo_gap_eV": {"r²SCAN+rVV10": 6.17, "HSE06-D3(BJ)": 6.69}, "positions_Å": "Al1 7.69 8.37 7.83; F2 7.63 8.14 6.19; C3 7.20 6.86 8.94; H4 6.62 7.17 9.82; H5 6.61 6.12 8.40; H6 8.09 6.36 9.32; C7 8.29 10.10 8.44; H8 7.84 10.39 9.40; H9 9.38 10.09 8.60; H10 8.09 10.89 7.72"}, {"state": "AlF₃", "formula": "AlF₃", "bonded_neighbours_Å": {"Al1": "F4 1.63, F3 1.63, F2 1.63"}, "bader_charges_e": {"Al1": 2.6, "F4": -0.87}}, {"state": "(AlF(CH₃)₂)₂", "formula": "Al₂C₄H₁₂F₂", "bonded_neighbours_Å": {"Al1": "F2 1.83, F12 1.83, C7 1.94, C3 1.94", "Al11": "F12 1.83, F2 1.83, C17 1.94, C13 1.94"}, "bader_charges_e": {"Al1": 2.46, "Al11": 2.46, "F12": -0.92, "C17": -0.75}}, {"state": "Al(CH₃)₃", "formula": "AlC₃H₉", "bonded_neighbours_Å": {"Al1": "C2 1.95, C10 1.95, C6 1.95"}, "bader_charges_e": {"Al1": 2.35, "C10": -0.75}}]}, "run_times": ["r²SCAN+rVV10 relaxation in our DFT code, with the learned potential PET-MAD choosing the steps, 15 runs (99 to 109 atoms): 34 to 142 s each on 16 vCPUs (AMD EPYC, AMD EPYC 9755, Intel Xeon, Intel Xeon 6975P-C).", "r²SCAN+rVV10 single point in our DFT code, with a search for lower electronic states, 15 runs (99 to 109 atoms): 38 to 109 s each on 16 vCPUs (AMD EPYC, AMD EPYC 9755, Intel Xeon).", "search for low forms with the learned potential PET-MAD and D3(BJ), 7 runs (99 to 109 atoms): 1,318 to 3,803 s each on 16 vCPUs (AMD EPYC).", "search for low forms with the learned potential PET-MAD and D3(BJ) (103 atoms): 2,153 s on 32 vCPUs (Intel Xeon).", "rev-vdW-DF2 single point in our DFT code, with a search for lower electronic states, 5 runs (99 to 109 atoms): 43 to 98 s each on 16 vCPUs (AMD EPYC, AMD EPYC 9755, Intel Xeon).", "RPBE single point in our DFT code, with a search for lower electronic states, 5 runs (99 to 109 atoms): 21 to 49 s each on 16 vCPUs (AMD EPYC, AMD EPYC 9755).", "HSE06-D3(BJ) single point in our DFT code, with a search for lower electronic states, 2 runs (99 to 103 atoms): 13 to 14 s each on one H200.", "ωB97M-V single point in our DFT code, with a search for lower electronic states, 2 runs (99 to 103 atoms): 22 to 26 s each on one H200.", "HSE06-D3(BJ) single point in our DFT code, with a search for lower electronic states, 2 runs (106 to 109 atoms): 17 to 19 s each on one H100.", "ωB97M-V single point in our DFT code, with a search for lower electronic states, 2 runs (106 to 109 atoms): 23 to 27 s each on one H100.", "search for a molecule's low forms with the learned potential OrbMol-v2, 6 runs (2 to 19 atoms): 12 to 127 s each on 8 vCPUs (AMD EPYC).", "r²SCAN+rVV10 relaxation of a molecule in our DFT code, with the learned potential OrbMol-v2 choosing the steps, 6 runs (2 to 20 atoms): 12 to 58 s each on 16 vCPUs (AMD EPYC, Intel Xeon).", "r²SCAN+rVV10 single point of a molecule in our DFT code, with a search for lower electronic states, 5 runs (2 to 13 atoms): 29 to 50 s each on 8 vCPUs (AMD EPYC).", "rev-vdW-DF2 single point of a molecule in our DFT code, with a search for lower electronic states, 6 runs (2 to 20 atoms): 18 to 57 s each on 8 vCPUs (AMD EPYC).", "RPBE single point of a molecule in our DFT code, with a search for lower electronic states, 6 runs (2 to 20 atoms): 9 to 34 s each on 8 vCPUs (AMD EPYC).", "HSE06-D3(BJ) single point of a molecule in our DFT code, with a search for lower electronic states, 5 runs (2 to 13 atoms): 19 to 41 s each on 8 vCPUs (AMD EPYC).", "ωB97M-V single point of a molecule in our DFT code, with a search for lower electronic states, 3 runs (2 to 5 atoms): 63 to 72 s each on 8 vCPUs (AMD EPYC).", "a run of our DFT code that needed more memory, 3 runs (10 to 20 atoms): 31 to 67 s each on 8 vCPUs (AMD EPYC).", "ωB97M-V single point of a molecule in our DFT code, with a search for lower electronic states, 2 runs (10 to 13 atoms): 19 s each on one H200.", "HSE06-D3(BJ) single point in our DFT code, with a search for lower electronic states (99 atoms): 328 s on 16 vCPUs (Intel Xeon).", "ωB97M-V single point in our DFT code, with a search for lower electronic states (99 atoms): 531 s on 16 vCPUs (Intel Xeon).", "r²SCAN+rVV10 single point of a molecule in our DFT code, with a search for lower electronic states (20 atoms): 70 s on 16 vCPUs (Intel Xeon).", "HSE06-D3(BJ) single point of a molecule in our DFT code, with a search for lower electronic states (20 atoms): 10 s on one H100.", "ωB97M-V single point of a molecule in our DFT code, with a search for lower electronic states (20 atoms): 19 s on one H100."]}